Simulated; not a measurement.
{"formula": "CaAuZn3", "space_group": "Cmcm", "property": "orbital make-up of the electronic states", "method": {"name": "r²SCAN, with Löwdin's projections of the states", "program": "our DFT code", "known_error": "In our tests on 61 crystals, our DFT code and VASP agreed within 0.05 eV on a centre and 1 point on a share nine times in ten, but another choice of orbitals often changes a share by 10 to 60% of itself, and typically moves a centre by 0.1 eV, or by 0.3 for an early metal's d and 0.7 for a metal's p."}, "notes": ["Our DFT code projects the states on free atoms' orbitals, made orthogonal by Löwdin's method, and our own script averages over energy, so counts and shares are approximate.", "A shell's centre is the mean energy of the middle 80% of its filled states, over all its element's atoms, and its marks are the means around their 10% and 90% points. Its count includes its share of the bonds, so a formally empty shell has one too.", "In our tests against measurement (in arXiv:1505.05245 and arXiv:2007.11150), r²SCAN put the d states of Zn and Cd 1.6 to 3.2 eV too high.", "Energies are from the Fermi level, and states are counted down to −12 eV, or −17 for Zn 3d. A shell may have gaps between its marks, so its centre is a mean and needn't be a level. Weight in a distant band can pull a mark far out, and the centre too.", "Densities of states are of both spins, and are converged to about 5%, except beside narrow peaks and in dips. Those at the Fermi level are averaged over about 0.1 eV, so beside a steep edge they take in its tail.", "The empty d shell of Ca is projected on for the shares, and not for the counts.", "The d shell of Ca is wide enough to take in part of the neighbours' states, so its weight at the Fermi level can be too high.", "These states are calculated without spin–orbit coupling, which would split Au 5d."], "caution": "Some of these results are doubtful; see the notes after them.", "structure": {"cell": {"a": 5.807, "b": 11.418, "c": 5.789}, "sites": [["Ca", "4c", 0, 0.2519, 0.25], ["Au", "4c", 0, 0.6403, 0.25], ["Zn", "4c", 0, 0.8636, 0.25], ["Zn", "8e", 0.2417, 0, 0]], "relaxed_in": "r²SCAN", "starting_structure": "a calculated one from the Alexandria database"}, "values": {"filled_shells": {"Au 5d": {"electrons_per_atom": 9.8, "centre_eV": -4.99, "lower_mark_eV": -6.4, "upper_mark_eV": -4.2}, "Zn 3d": {"electrons_per_atom": 10.0, "centre_eV": -7.54, "lower_mark_eV": -8.0, "upper_mark_eV": -6.9}}, "states_at_the_fermi_level_per_eV_per_atom": 0.43, "mean_states_per_eV_per_atom_in_ranges_from_the_fermi_level": {"−1.5 to 0 eV": 0.35, "−0.3 to 0 eV": 0.42, "0 to 0.3 eV": 0.43, "0 to 1.5 eV": 0.41}, "shares_at_the_fermi_level_percent": {"Ca 3d": 28, "Au 5d": 3, "Zn 3d": 1, "the rest": 69}, "states_at_the_fermi_level_per_eV_per_atom_of_its_element": {"Ca 3d": 0.6, "Au 5d": 0.061, "Zn 3d": 0.007}}, "ground_state": {"method": "r²SCAN", "program": "our DFT code", "energy_above_hull_meV_per_atom": 38, "magnetic_order": "none"}, "notes_on_the_results": {"notes": ["Within 1.5 eV of the Fermi level the density of states, per eV and atom and averaged over about 0.1 eV, is highest (0.47) at +0.65 eV. Within 1.5 eV of the Fermi level it is lowest (0.29) at −1.05 eV.", "The rest of the states lies in shells that aren't named, such as most elements' outer s, or in no orbital, as between the atoms. At the Fermi level it is so large that the named shells are a poor description. Most metals' empty p shells aren't projected on, so their neighbours' counts and shares take in part of that weight."]}, "run_times": {"this_property": ["Our DFT code, r²SCAN single point with density of states, 2 runs (10 atoms, 294 k-points, 2,028-point k-mesh for the density of states): 26 to 30 s each on 16 vCPUs (AMD EPYC).", "Of these, the runs added for the analysis of the shells (methods run: r²SCAN) used 8.0 vCPU-minutes.", "Of these, the runs added for the analysis of the Fermi level (methods run: r²SCAN) used 6.9 vCPU-minutes.", "A calculation may also rest on runs that weren't added for it."]}}